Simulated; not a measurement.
{"formula": "ScPt", "space_group": "Pnma", "property": "optical response and colour of a metal", "method": {"name": "r²SCAN", "program": "dft", "known_error": "In our tests on 21 metals, its reflectance near 633 nm missed the measured one by 4 percentage points in the median, but by 19 to 28 in copper, TiN and AuAl₂, and in an earlier test by 38 in VN."}, "notes": ["The spectrum is that of independent particles, without local fields or spin–orbit coupling. The free electrons' damping isn't calculated, but taken as 0.1 eV. The transitions between bands are smeared by 0.1 eV, and their lifetimes, which would smooth peaks and dips, are left out.", "A reflectance is a flat surface's at normal incidence, and the colour is that of its mirror reflection in daylight. They and ε are means over polarisations. The film is free-standing and has that mean ε, and the sunlight is AM1.5G. The sphere is far smaller than the wavelength, and a value for a range is a mean over photon energy. The dip is the lowest clear local minimum from 390 to 750 nm, and its place is only rough.", "The lowest plasmon is taken as the first energy at which ε₁ rises through zero with an ε₂ under 2, or under 5 if that zero is sharp. The strongest peak of energy loss can lie far higher. Over 8 eV ε₁ often grazes zero, so the plasmon can be many eV wide, and another zero could have counted. Its energy hasn't been tested against measurement."], "caution": "The crystal's structure or ground state is in some doubt; see the notes after the results.", "values": {"unscreened_plasma_energy_of_free_electrons_eV": 3.74, "least_unscreened_plasma_energy_over_polarisations_eV": 2.97, "polarisation_of_plasmon_and_onset": "along b", "lowest_plasmon_eV": 11.38, "interband_onset_eV": null, "reflectance_percent": {"450 nm": 47, "550 nm": 50, "633 nm": 46, "650 nm": 46}, "permittivity_at_633_nm": {"ε1": 3.0, "ε2": 16}, "dip_in_reflectance": {"wavelength_nm": 690, "reflectance_percent": 45}, "interband_ε2": {"0.5 eV": 58, "0.75 eV": 49, "1 eV": 40, "1.25 eV": 24, "1.5 eV": 18, "2 eV": 15, "3 eV": 14, "5 eV": 11}, "colour_CIELAB": {"L*": 76, "a*": -4, "b*": 2, "C*": 4}, "sunlight_absorbed_by_an_opaque_piece_percent": 44, "daylight_through_a_10_nm_film_percent": 28, "width_of_hyperbolic_range_eV": 0.0, "absorption_of_a_small_sphere_in_water_um2_per_um3": {"400 to 700 nm": 15, "700 to 1350 nm": 7.0}, "mean_interband_ε2_from_800_to_2500_nm": 37}, "structure": {"cell": {"a": 6.362, "b": 4.421, "c": 5.263}, "sites": [["Sc", "4c", 0.1814, 0.25, 0.1454], ["Pt", "4c", 0.0418, 0.25, 0.6623]], "relaxed_in": "r²SCAN", "starting_structure": "a calculated one from the Alexandria database"}, "ground_state": {"method": "r²SCAN", "program": "dft", "energy_above_hull_meV_per_atom": 14, "magnetic_order": "none"}, "notes_on_the_results": {"notes": ["The free electrons' plasma energy is 3.74 eV (3.9 along a, 4.2 along b and 3.0 along c). The plasmon is given for light polarised along b, where the crystal conducts best. That polarisation's ε₁ first rises through zero at 1.65 eV, but with an ε₂ of 8.8 that is too damped to count as a plasmon. The lowest zero that is sharp, or has little loss, is the plasmon at 11.38 eV.", "Up to 8 eV, the mean ε₂ of the transitions between bands has a local peak of 13 at 4.3 eV. For light polarised along b, the ε₂ of the transitions between bands is already over 1 at 0.3 eV, the lowest energy that is looked at, so no onset is given. A clear window, in which it stays under 1 just above the plasmon, is looked for only where the plasmon lies under 5 eV.", "At 633 nm, by axis, ε is −4.7 + 22i along a, 6.0 + 10i along b and 7.7 + 14i along c. Depending on the polarisation, it reflects 60% along a, 37% along b and 43% along c, a contrast of 23 points.", "Between 0.5 and 5 eV, a small sphere of it in water absorbs with its most prominent peak at 1.61 eV, where its cross-section for each volume is 12 μm² per μm³ and ε is −1.6 + 9.0i for the polarisation that absorbs most. By 5 eV that cross-section has risen further, to 46. The sphere's plasmon needs ε₁ near −3.5 and a small ε₂.", "From 1.57 eV to 3.55 eV, ε₁ is negative for one polarisation and positive for another, and that is the widest of several such stretches. But to count as hyperbolic it has to be larger in size than ε₂ in both, and no such range is 0.05 eV wide. Within that stretch it comes nearest at 2.24 eV, where ε is −6.6 + 15i along a, 8.8 + 13i along b and 9.2 + 19i along c.", "The remaining notes are on the crystal's structure and ground state.", "The crystal lies 14 meV per atom above another structure of this formula, one from OQMD in space group Cmcm."]}, "run_times": {"this_property": ["r²SCAN single point with independent-particle optics (8 atoms, 420 k-points, 210-point k-mesh for the optics, 144 bands, k·p interpolation between the k-points): 95 s on 4 vCPUs (AMD EPYC)."]}}